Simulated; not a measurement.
{"formula": "Ti6WAl3", "space_group": "P2_1/m", "property": "magnetic ground state among collinear orders", "method": {"name": "r²SCAN", "program": "dft", "known_error": "On metals with no moment on V to Ni or in an f shell in our tests, it told rightly whether a magnet has a net moment or is an antiferromagnet in 4 of 7, gave moments to 7 of 18 that have no magnetic order, and made weak magnets' moments several times too large. Its competing phases and elements may have used any of our builds. Put on one zero, their energies agreed within 0.13 meV per atom in nine of ten, but about one magnetic run in fifty ended in another state."}, "notes": ["The moments are spins alone, and a site's is that within a sphere whose radius is about 0.4 of its atom's shortest bond.", "A label such as Ti1 counts that element's sites, in the structure's order.", "The values with spin–orbit coupling rest on a further run, with no atom moved and the spins started along c. All the others leave it out.", "r²SCAN can give a metal moments that are too large, or that the real one lacks, and can choose the wrong order."], "caution": "Some of these results are doubtful; see the notes after them.", "structure": {"cell": {"a": 7.69, "b": 4.601, "c": 9.794, "beta": 108.83}, "sites": [["Ti", "2e", 0.0425, 0.25, 0.4116], ["Ti", "2e", 0.261, 0.25, 0.0103], ["Ti", "2e", 0.3477, 0.25, 0.3132], ["Ti", "2e", 0.429, 0.25, 0.6138], ["Ti", "2e", 0.6418, 0.25, 0.2012], ["Ti", "2e", 0.8432, 0.25, 0.8158], ["W", "2e", 0.5481, 0.25, 0.8997], ["Al", "2e", 0.1433, 0.25, 0.7173], ["Al", "2e", 0.7346, 0.25, 0.5191], ["Al", "2e", 0.9477, 0.25, 0.1115]], "relaxed_in": "r²SCAN", "starting_structure": "a calculated one from the Alexandria database"}, "values": {"magnetic_order": "antiferromagnetic", "kind_of_order_is_decided_in_this_method": true, "net_moment_μB_per_formula_unit": 0.0, "site_moments_μB": {"Ti1": [0.06, -0.06], "Ti2": [0.11, -0.11], "Ti3": [1.07, -1.07], "Ti4": [0.14, -0.14], "Ti5": [0.1, -0.1], "Ti6": [0.19, -0.19], "W": [0.07, -0.07]}, "with_spin_orbit": {"sizes_of_spin_moments_μB": {"Ti": {"from": 0.06, "to": 1.06}}}, "without_it_on_the_same_k_points": {"sizes_of_spin_moments_μB": {"Ti": {"from": 0.06, "to": 1.06}}}, "list_of_orders": [{"order": "spins opposed in none of the Ti3–Ti3 pairs at 4.39 Å, all at 7.09 Å and all at 7.48 Å", "energy_meV_per_magnetic_atom": -7.0}, {"order": "spins opposed in none of the Ti3–Ti3 pairs at 4.39 Å, none at 7.09 Å and all at 7.48 Å", "energy_meV_per_magnetic_atom": -2.5}, {"order": "parallel spins", "energy_meV_per_magnetic_atom": 0}, {"order": "spins opposed in none of the Ti3–Ti3 pairs at 4.39 Å, all at 7.09 Å and none at 7.48 Å", "energy_meV_per_magnetic_atom": 1.3}, {"order": "spins opposed in all of the Ti3–Ti3 pairs at 4.39 Å, all at 7.09 Å and none at 7.48 Å", "energy_meV_per_magnetic_atom": 8.6}, {"order": "the ground state's order (spins opposed in all of the Ti3–Ti3 pairs at 4.39 Å, none at 7.09 Å and none at 7.48 Å)", "energy_meV_per_magnetic_atom": 9.2}]}, "ground_state": {"method": "r²SCAN", "program": "dft", "energy_above_hull_meV_per_atom": 28}, "notes_on_the_results": {"notes": ["By their coarse meshes of k-points, the list's energies can be several meV off.", "Spins are opposed in all of the Ti3–Ti3 pairs at 4.32 Å and in none at 4.60 Å. The spins form (001) layers 3.5 to 5.8 Å apart, two up and two down.", "This is the lowest state found from 12 collinear starts. The list's distances and energies, per magnetic atom, are from rougher runs with fewer k-points, on the structure relaxed from parallel spins. With the two compared states relaxed and with the full k-points, this state lies 16.1 meV per magnetic atom below parallel spins. The order that is lowest in the list ends 8.5 meV per magnetic atom above this one. The list leaves out further states, from +9.9 up. The atoms that count as magnetic here are 1/6 of the Ti.", "This order ends lower than in the list, after a relaxation that strains the crystal by up to 1.3% and shifts atoms by up to 0.12 Å."]}}